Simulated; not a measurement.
{"formula": "Ca5MgTe6", "space_group": "C2/m", "property": "point defect", "of": {"defect": "Mg vacancy"}, "method": {"name": "r²SCAN+rVV10 supercell at one k-point, searched from several starting structures in PBEsol, corrected for its size, and set against HSE06's band edges", "program": "VASP 6.6.1, with our DFT code for the band edges and the permittivity, and pydefect 0.10.1 for the correction", "known_error": "This sort of defect wasn't checked systematically, but donors' levels deeper than 0.1 eV were 0.4 eV from measured ones on average, and anion vacancies' 0.6 eV, and localised holes were up to 0.8 eV too deep; formation energies were 0.5 eV off for Schottky and Frenkel pairs, nearly all in halides, and a like calculation of neutral oxygen vacancies was 0.8 eV off."}, "notes": ["Charges from +2 to −2 were calculated, in a supercell of 48 atoms whose images lie 11.8 Å apart. There, at one mean-value k-point, away from Γ, VASP relaxed 26 defect structures with PBEsol, and then, with r²SCAN+rVV10, the best at each charge that the defect held. A relaxation stops, often at its first step in the second functional, once it is predicted to gain under 4 meV more in the first or 8 meV in the second, and that gain is counted. One that runs out of steps may have up to 50 meV left. The size correction (after Kumagai and Oba) uses a static permittivity of 13.2 to 13.5 by axis.", "At a charge of 0 or above, the vacancy's holes can bond the anions around it in many ways. So further starting structures brought those anions together, or moved one towards the empty site. The most promising new structures, if any, were also relaxed in r²SCAN+rVV10, and count where it finds them clearly lower. A still lower one isn't ruled out.", "The remaining notes are on the crystal's structure and ground state.", "The gap in r²SCAN+rVV10 is typically 20 to 30% too narrow, by our tests.", "With spin–orbit coupling a gap in r²SCAN+rVV10 is usually too narrow, so it needn't be nearer the real one than the gap without."], "caution": "Some of these results are doubtful; see the notes after them.", "values": {"host_band_gap_eV": 2.37, "stable_charges": null, "transition_levels": [{"charges": "0/-1", "above_valence_band_eV": null, "below_conduction_band_eV": null}, {"charges": "-1/-2", "above_valence_band_eV": 0.4, "below_conduction_band_eV": 1.97}], "formation_energy_with_fermi_level_at_valence_band_top_eV": {"+2": 1.88, "0": null, "-1": 2.24, "-2": 2.64}, "formation_energy_with_fermi_level_in_mid_gap_eV": 0.27, "growth_for_these_energies": {"favours_the_defect": "most", "chemical_potentials_from_elements_at_0_K_eV": {"Mg": -1.97}, "in_equilibrium_with": ["the phases into which the crystal would decompose, in its place", "solid MgTe from the Materials Project", "solid MgTe₂ from the Materials Project"]}, "opposite_growth": {"chemical_potentials_from_elements_at_0_K_eV": {"Mg": 0.0}, "in_equilibrium_with": ["the phases into which the crystal would decompose, in its place", "elemental Mg"], "adds_to_formation_energy_eV": 1.97}, "unpaired_electrons": {"-1": 1, "-2": 0}}, "structure": {"cell": {"a": 7.693, "b": 13.328, "c": 7.691, "beta": 109.49}, "sites": [["Ca", "2a", 0, 0, 0], ["Ca", "4g", 0, 0.3307, 0], ["Ca", "4h", 0, 0.166, 0.5], ["Mg", "2d", 0, 0.5, 0.5], ["Te", "4i", 0.2592, 0, 0.7438], ["Te", "8j", 0.2425, 0.3384, 0.7435]], "relaxed_in": "r²SCAN+rVV10", "starting_structure": "a calculated one from the Alexandria database"}, "ground_state": {"method": "r²SCAN+rVV10", "program": "our DFT code", "energy_above_hull_meV_per_atom": 21, "magnetic_order": "none"}, "repeats": [{"of": "the study of a defect", "report": ["Where the record gives no value, any figure that this repeat has for it isn't a value either.", "With r²SCAN+rVV10, our DFT code recomputed the charge states that are stable or nearly so, on VASP's structures, with its own PAW files and elemental energies. The conditions of growth, the permittivity and HSE06's shift of the band edges weren't recomputed. Our DFT code's orbitals weren't examined, so VASP's runs decide which states count, and which of them move with a band edge. VASP's values are in brackets. Counting from the valence-band top, it has (+2/−1) unsettled at 0.13 eV (unsettled at 0.12 eV); (−1/−2) at 0.40 eV (0.40 eV). The defect's formation energy in mid-gap is 0.30 eV (0.27 eV), and its emission peaks at 1.67 eV (1.68 eV). The band is 0.30 eV wide (0.30 eV) at 300 K, but that keeps the phonons' energy from VASP's forces. The light is that of the transition that was picked from VASP's levels, and its relaxation is 0.30 eV (0.29 eV).", "The light's figures are only for information in both codes.", "The repeat doesn't remove any doubt that the notes give."], "run_times": {"this_calculation": ["Our DFT code, r²SCAN+rVV10 single point, 4 runs (1 k-point): from 40 s to 51 s (both of those: 47 atoms, charged cell) on 4 vCPUs (Intel Xeon), summing to 3.0 min.", "pydefect, finite-size charge corrections, 3 runs: 2 s each on 4 vCPUs (Intel Xeon), summing to 6 s.", "Our DFT code, r²SCAN+rVV10 single point with band energies, 2 runs (12 atoms, 4×4×4 k-mesh): 11 s (bands at 14 k-points) and 16 s (bands at 26 k-points) on 16 vCPUs (Intel Xeon).", "Our DFT code, r²SCAN+rVV10 single point with band energies (12 atoms, 4×4×4 k-mesh, bands at 4 k-points): 23 s on 4 vCPUs (Intel Xeon).", "Together these used 21 vCPU-minutes."]}}], "notes_on_the_results": {"notes": ["Aligned by the mean electrostatic potential, HSE06's valence-band top lies 0.24 eV below r²SCAN+rVV10's, and its conduction-band bottom 0.17 eV above r²SCAN+rVV10's, whose gap is 1.96 eV with the supercell's settings. These values leave out spin–orbit coupling, which narrows the ground state's gap by 0.27 eV. Unless it is said below, a deep level stays put while those edges move, so its depth changes by that edge's shift.", "The level (0/−1) isn't given: a further hole may well be held like the one before it, but this method can't show how deeply. At the level (−1/−2) the hole is localised on a single Te (one with 5 Ca neighbours), though it is at the point of spreading. Its energy is taken from the orbital that it empties, in the distorted cell with that orbital filled, since r²SCAN would spread it out, and moves with the valence-band top from r²SCAN to HSE06. In our tests holes that spread this far over their neighbours came out 0.2 to 0.3 eV too deep in a cell of the usual size.", "At a charge of −2, its 6 nearest Te (at first 3.05 Å away) move about 0.15 Å outwards. At a charge of +2, one Te atom nearby moves 2.5 Å, into the empty site, and then has 4 Te at 3.06 Å. At a charge of −1 the defect has the localised hole. 44% of its orbital is on one Te. The Te's 5 bonds to Ca, of 3.11 Å, lengthen by between 0.07 and 0.19 Å.", "These energies put the crystal 21 meV per atom above its competing phases of other formulas, which is within the functional's error, so it is taken as level with them, which narrows the chemical potentials' range or fixes them.", "The following capture's numbers are only for information, and aren't settled, since the carrier is loosely trapped, and in GaN such a one's emission came out 0.8 eV too low. At a charge of −1 the defect can capture an electron from the conduction-band bottom, which frees 1.97 eV. The atoms then move, by 2.1 amu^½ Å in mass-weighted distance, and give 0.29 eV to phonons, so the emission peaks at 1.68 eV. Of that relaxation, 0.16 eV is the correction for the cell's size, mostly for the ions' polarisation beyond it. The motion and its forces are only those within the cell. By the forces that set off that motion, the phonons' mean energy is 22 meV, and so the Huang–Rhys factor is 13. That makes the band 0.19 eV wide at half its height in the cold, and 0.30 eV at 300 K. The two states' parabolas cross 2.4 eV up, which is the classical barrier to capture without light. Any error in HSE06's gap passes into these energies.", "These further numbers aren't settled. By r²SCAN+rVV10's own states, at +2, +1, 0 and −2, without the trapped one, (+2/−2) lies 0.19 eV above the valence-band top.", "With the Fermi level at the valence-band top, Ca on Mg's site and a distant vacancy of Ca together cost 0.5 eV less, so there this vacancy may turn into such a pair. Whether a charge more positive than 0 is stable isn't known, since that turns on an energy that this method can't give.", "These numbers aren't settled, and are only for information. The charges that came out stable are +2, −1 and −2. With the Fermi level at the valence-band top, the formation energy came out at 2.20 eV or less at a charge of 0. A bound isn't a run's energy, but that of the next charge with a weakly bound carrier added. Counted from the valence-band top, the runs put the level (+2/−1) at 0.12 eV.", "With the Fermi level less than 1.05 eV below the conduction-band bottom its energy is below zero, so it would form until it had pushed the Fermi level back.", "At a charge of +2 it has in effect become Te on Mg's site beside a vacancy of Te. No barrier to that change was calculated, so a plain vacancy may persist, with other levels. Only the nearest neighbours are listed, so longer bonds may be left out."]}, "run_times": {"this_property": ["Our DFT code, r²SCAN single point, 2 runs (12 atoms): 12 s (3×3×3 k-mesh) and 20 s (5×5×5 k-mesh) on 4 vCPUs (AMD EPYC).", "Our DFT code, r²SCAN single point with band energies (12 atoms, 3×3×3 k-mesh, bands at 73 k-points): 13 s on 16 vCPUs (AMD EPYC).", "Our DFT code, r²SCAN single point with band energies, 2 runs (12 atoms, 3×3×3 k-mesh): 17 s (bands at 23 k-points) and 18 s (bands at 32 k-points) on 4 vCPUs (AMD EPYC).", "Our DFT code, HSE06 single point with band energies, 2 runs (12 atoms, 3×3×3 k-mesh): 82 s (bands at 1 k-point) and 2.7 min (bands at 3 k-points) on 16 vCPUs (AMD EPYC).", "Our DFT code, r²SCAN single point with band energies (12 atoms, 4×4×4 k-mesh, bands at 4 k-points): 11 s on 4 vCPUs (AMD EPYC).", "Our DFT code, r²SCAN DFPT Γ-point phonons, permittivity and Born charges with their ground state (12 atoms, 36 k-points, further k-points of its own for the field's response): 73 s on 16 vCPUs (AMD EPYC).", "pydefect, finite-size charge corrections, 24 runs: 2 to 3 s each on 4 vCPUs (AMD EPYC), summing to 57 s.", "Its runs, timed or not, include those on the perfect crystal, and any on an element, but not those behind its hull of competing phases."]}}